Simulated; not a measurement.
{"formula": "ZrSiS", "space_group": "P4/nmm", "property": "the optical frequencies, with the atoms that move in each", "method": {"name": "lattice dynamics at Γ, starting from the crystal as relaxed in PBE+D3", "program": "our DFT code", "run_in": "PBE+D3", "as_run": ["Our DFT code calculated the vibrations at Γ by perturbation theory in PBE+D3, for the relaxed crystal."], "in_general": "The harmonic frequencies at the zone centre of the primitive cell are calculated in the ground state's own method and magnetic order, for a metal or an insulator. They leave out the longitudinal shift, anharmonicity and the rest of the zone, so they can't show that a crystal is stable. Against 15 or more crystals' measurements, r²SCAN's and HSE06's highest frequency was typically 2 or 3% off, more if soft. Our DFT code gives the force constants, or VASP the forces on displaced atoms, from which our own scripts take them. The scripts impose the crystal's symmetry and the acoustic sum rule, and find the modes."}, "notes": ["Our DFT code calculated the vibrations at Γ by perturbation theory in PBE+D3, for the relaxed crystal."], "values": {"lowest_optical_vibration_at_Γ_in_cm⁻¹": 134, "highest_vibration_at_Γ_without_the_longitudinal_shift_in_cm⁻¹": 366}, "structure": {"origin_choice": 2, "cell": {"a": 3.514, "c": 8.039}, "sites": [["Zr", "2c", 0.25, 0.25, 0.27], ["Si", "2a", 0.75, 0.25, 0], ["S", "2c", 0.25, 0.25, 0.6208]], "relaxed_in": "PBE+D3", "starting_structure": "a measured one from the Crystallography Open Database"}, "notes_on_the_results": {"notes": ["Optical vibrations at Γ in cm⁻¹, each with the element that has the largest share of its kinetic energy: 134 (×2, 83% Zr), 198 (×2, 78% Si), 209 (83% Zr), 277 (79% S), 294 (×2, 63% S), 299 (83% S), 307 (100% Si), 327 (×2, 77% S), 352 (74% Si), 366 (×2, 89% Si).", "Each element's frequency in cm⁻¹, if one of its atoms moved in every primitive cell, all in step, with the other atoms held, as a root mean square over sites and directions: Zr 194, Si 294 and S 274. That leaves out the forces between an atom and its own copies, the nearest 3.5 Å away, so an atom that moved alone could be far faster. The root mean square of all the frequencies at Γ, with the three acoustic ones as zero, is 258 cm⁻¹."]}, "run_times": {"this_calculation": ["Our DFT code, PBE+D3 DFPT Γ-point phonons with their ground state (6 atoms, 864 k-points): 49 s on 16 vCPUs (AMD EPYC)."]}}